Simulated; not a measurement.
{"formula": "Ti4Co3Ni", "space_group": "R-3m", "property": "optical response and colour of a metal", "method": {"name": "r²SCAN", "program": "dft", "known_error": "In our tests on 21 metals, its reflectance near 633 nm missed the measured one by 4 percentage points in the median, but by 19 to 28 in copper, TiN and AuAl₂, and in an earlier test by 38 in VN."}, "notes": ["The spectrum is that of independent particles, without local fields or spin–orbit coupling. The free electrons' damping isn't calculated, but taken as 0.1 eV. The transitions between bands are smeared by 0.1 eV, and their lifetimes, which would smooth peaks and dips, are left out.", "A reflectance is a flat surface's at normal incidence, and the colour is that of its mirror reflection in daylight. They and ε are means over polarisations. The film is free-standing and has that mean ε, and the sunlight is AM1.5G. The sphere is far smaller than the wavelength, and a value for a range is a mean over photon energy. The dip is the lowest clear local minimum from 390 to 750 nm, and its place is only rough.", "These are the figures of the magnetic order that is given, and can change much with that order. The plasma energy and colour can be far off if the moments are false.", "The lowest plasmon is taken as the first energy at which ε₁ rises through zero with an ε₂ under 2, or under 5 if that zero is sharp. The strongest peak of energy loss can lie far higher. Over 8 eV ε₁ often grazes zero, so the plasmon can be many eV wide, and another zero could have counted. Its energy hasn't been tested against measurement.", "The remaining notes are on the crystal's structure and ground state.", "r²SCAN puts the magnetic metals Cr, Fe and Co too low in energy beside many of their compounds, so one that has been made can seem unstable, most of all where that element is among its competing phases.", "r²SCAN can give a metal moments that are too large, or that the real one lacks, and can choose the wrong order."], "values": {"unscreened_plasma_energy_of_free_electrons_eV": 3.35, "polarisation_of_plasmon_and_onset": "none, as they are those of the mean ε", "lowest_plasmon_eV": 8.55, "interband_onset_eV": null, "reflectance_percent": {"450 nm": 52, "550 nm": 45, "633 nm": 45, "650 nm": 46}, "permittivity_at_633_nm": {"ε1": 7.3, "ε2": 16}, "dip_in_reflectance": {"wavelength_nm": 570, "reflectance_percent": 44}, "interband_ε2": {"0.5 eV": 83, "0.75 eV": 37, "1 eV": 20, "1.25 eV": 17, "1.5 eV": 16, "2 eV": 16, "3 eV": 25, "5 eV": 9.8}, "colour_CIELAB": {"L*": 73, "a*": 2, "b*": -7, "C*": 7}, "sunlight_absorbed_by_an_opaque_piece_percent": 47, "daylight_through_a_10_nm_film_percent": 26, "width_of_hyperbolic_range_eV": 0.0, "absorption_of_a_small_sphere_in_water_um2_per_um3": {"400 to 700 nm": 9.2, "700 to 1350 nm": 6.5}, "mean_interband_ε2_from_800_to_2500_nm": 29}, "structure": {"cell": {"a": 4.233, "c": 20.719}, "sites": [["Ti", "6c", 0, 0, 0.1247], ["Ti", "6c", 0, 0, 0.375], ["Co", "3a", 0, 0, 0], ["Co", "6c", 0, 0, 0.2494], ["Ni", "3b", 0, 0, 0.5]], "relaxed_in": "r²SCAN", "starting_structure": "a calculated one from the Alexandria database"}, "ground_state": {"method": "r²SCAN", "program": "dft", "energy_above_hull_meV_per_atom": 25, "magnetic_order": "ferrimagnetic"}, "notes_on_the_results": {"notes": ["The free electrons' plasma energy is 3.35 eV (3.3 across c and 3.4 along c). The mean ε₁ first rises through zero at 1.23 eV, but with an ε₂ of 18 that is too damped to count as a plasmon. The lowest zero that is sharp, or has little loss, is the plasmon at 8.55 eV.", "Up to 8 eV, the mean ε₂ of the transitions between bands has local peaks of 25 at 3.0 eV and 5.0 at 7.0 eV. It is already over 1 at 0.3 eV, the lowest energy that is looked at, so no onset is given. A clear window, in which it stays under 1 just above the plasmon, is looked for only where the plasmon lies under 5 eV.", "At 633 nm, depending on the polarisation, it reflects 46% across c and 44% along c, a contrast of 2 points.", "Between 0.5 and 5 eV, a small sphere of it in water absorbs with its most prominent peak at 1.34 eV, where its cross-section for each volume is 7.6 μm² per μm³ and ε is 2.8 + 16i for the polarisation that absorbs most. By 5 eV that cross-section has risen further, to 52. The sphere's plasmon needs ε₁ near −3.5 and a small ε₂.", "From 1.15 eV to 1.25 eV, ε₁ is negative for one polarisation and positive for another. But to count as hyperbolic it has to be larger in size than ε₂ in both, and no such range is 0.05 eV wide. Within that stretch it comes nearest at 1.21 eV, where ε is −1.3 + 17i across c and 1.1 + 19i along c."]}, "run_times": {"this_property": ["r²SCAN single point with independent-particle optics (8 atoms, 864 k-points, 134 bands, k·p interpolation between the k-points, spin-polarised): 3.6 min on 4 vCPUs (AMD EPYC)."]}}